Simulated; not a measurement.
{"formula": "Mn3Fe2Sb(PO4)6", "space_group": "P1", "property": "Bader charges", "method": {"name": "r²SCAN+U (U = 1.7 eV on Mn and 2.5 eV on Fe), with Bader's analysis of the density", "program": "our DFT code", "known_error": "In our tests on over 100 crystals, our DFT code's and VASP's mean charges of an element differed by 0.01 e in the median, and by about 0.3 e at most, in perchlorates, where our DFT code's match a calculation with all the electrons."}, "notes": ["Sites are numbered by element in the order of the structure's list, and are given only where an element's atoms differ by 0.05 e or more.", "A Bader charge is not an oxidation state: in a salt it's usually smaller, and in an alloy it also counts how the atoms share the space.", "Our own script averages the atoms' charges, and gives any maximum of the density on a bond between two like atoms of a non-metal or metalloid to those atoms.", "The values leave out spin–orbit coupling.", "The remaining notes are on the crystal's structure and ground state.", "In our tests on oxides, the gap in r²SCAN with a U missed measured ones by 0.5 eV on average, and was about as often too wide as too narrow.", "r²SCAN+U can choose the wrong magnetic order, or give one to a crystal that really has none.", "With a U, an order of the d orbitals can distort a crystal far more than it really does."], "caution": "The crystal's structure or ground state is in some doubt; see the notes after the results.", "values": {"mean_charges_e": {"Mn": 1.98, "Fe": 1.57, "Sb": 3.26, "P": 3.9, "O": -1.49}, "charges_of_unlike_sites_e": {"O1": -1.48, "O2": -1.47, "O3": -1.47, "O4": -1.55, "O5": -1.5, "O6": -1.53, "O7": -1.48, "O8": -1.46, "O9": -1.46, "O10": -1.47, "O11": -1.53, "O12": -1.49, "O13": -1.46, "O14": -1.48, "O15": -1.47, "O16": -1.49, "O17": -1.54, "O18": -1.54, "O19": -1.48, "O20": -1.46, "O21": -1.47, "O22": -1.47, "O23": -1.46, "O24": -1.54}, "mean_basin_volumes_Å3": {"Mn": 7.8, "Fe": 11.6, "Sb": 8.7, "P": 2.8, "O": 15.3}}, "structure": {"cell": {"a": 8.243, "b": 8.51, "c": 8.594, "alpha": 60.61, "beta": 62.02, "gamma": 89.56}, "sites": [["Mn", "1a", 0, 0, 0], ["Mn", "1a", 0.1379, 0.7037, 0.5827], ["Mn", "1a", 0.5041, 0.5031, 0.9949], ["Fe", "1a", 0.0869, 0.3666, 0.266], ["Fe", "1a", 0.5713, 0.8548, 0.288], ["Sb", "1a", 0.6416, 0.2135, 0.5718], ["P", "1a", 0.3037, 0.3996, 0.5004], ["P", "1a", 0.3205, 0.8136, 0.7828], ["P", "1a", 0.3272, 0.1088, 0.0728], ["P", "1a", 0.8146, 0.6055, 0.4992], ["P", "1a", 0.821, 0.31, 0.0821], ["P", "1a", 0.8207, 0.8901, 0.794], ["O", "1a", 0.0003, 0.8546, 0.6672], ["O", "1a", 0.0065, 0.6667, 0.4668], ["O", "1a", 0.1385, 0.0341, 0.1085], ["O", "1a", 0.1438, 0.2482, 0.7143], ["O", "1a", 0.1468, 0.8605, 0.898], ["O", "1a", 0.2801, 0.413, 0.3283], ["O", "1a", 0.3104, 0.2804, 0.0921], ["O", "1a", 0.3161, 0.6247, 0.9545], ["O", "1a", 0.3319, 0.5959, 0.4674], ["O", "1a", 0.3337, 0.794, 0.6091], ["O", "1a", 0.3716, 0.9624, 0.2292], ["O", "1a", 0.4976, 0.1712, 0.8487], ["O", "1a", 0.5048, 0.367, 0.4572], ["O", "1a", 0.509, 0.9723, 0.6554], ["O", "1a", 0.6326, 0.3508, 0.1122], ["O", "1a", 0.6368, 0.7404, 0.9117], ["O", "1a", 0.644, 0.5353, 0.7128], ["O", "1a", 0.7851, 0.755, 0.3279], ["O", "1a", 0.8043, 0.1151, 0.1132], ["O", "1a", 0.8134, 0.9185, 0.9609], ["O", "1a", 0.8312, 0.0884, 0.6186], ["O", "1a", 0.8346, 0.2824, 0.2751], ["O", "1a", 0.8378, 0.4351, 0.4643], ["O", "1a", 0.9993, 0.4626, 0.8892]], "relaxed_in": "r²SCAN+U (U = 1.7 eV on Mn and 2.5 eV on Fe)", "starting_structure": "a calculated one from the Materials Project"}, "ground_state": {"method": "r²SCAN+U", "program": "our DFT code", "energy_above_hull_meV_per_atom": 67, "magnetic_order": "antiferromagnetic"}, "notes_on_the_results": {"notes": ["The remaining notes are on the crystal's structure and ground state.", "The crystal's relaxation began in space group R3 with 36 atoms in the primitive cell, and didn't keep that symmetry."]}, "run_times": {"this_property": ["Our DFT code, r²SCAN+U single point with Bader charges (72 atoms, 72 k-points, spin-polarised): 7.0 min on 32 vCPUs (AMD EPYC)."]}}